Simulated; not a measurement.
{"what": "the N 1s, Ta 4f and Hf 4f XPS lines at a defect", "defect": "interstitial N", "place": "1.6 Å from the electrode's outer plane at interface 1", "stack": "amorphous HfO₂ between TaN(001) electrodes with 4.8 more O per nm²", "series": ["XPS lines: Interstitials at interface 1, in a stack of amorphous HfO₂ between TaN(001) electrodes with 4.8 more O per nm², by the element", "XPS lines: Interstitial N at the interface, for amorphous HfO₂ between electrodes, by the electrode"], "model": "The clean cell has 313 atoms and an area of 126 Å², with sides of 11.2 and 11.2 Å. It repeats the electrode and the oxide with no vacuum, so it's a shorted capacitor with two interfaces, whose outer planes of metal are 19.8 Å apart. The electrode is 5 atomic planes of stoichiometric rock-salt TaN(001). It has r²SCAN's lattice. The oxide has 6 O atoms beyond its formula for each interface. So thin a glass lies partly in layers along the electrodes. The learned potential PET-MAD melted the oxide and cooled it over 19 ps to its bulk's density, with springs that kept the electrode whole and the layers from mixing. r²SCAN took the lowest of 3 such stacks, tried 14 local disturbances on it (none of the last round lowered it by over 0.06 eV), and relaxed its atoms and period. It is one model, and a real interface has many structures. A barrier comes from a straight line through the oxide's inner potentials, extended towards the metal, though in a glass they can bend. ", "method": "XPS binding energies by ΔSCF in VASP 6.6.1, with plane waves to 420 eV and PAW potentials, in the meta-GGA r²SCAN, the meta-GGA LAK and the GGA PBEsol, each self-consistent. A binding energy is the total energy with one core electron taken from one atom, less the ground state's, with the atoms held. The valence electrons relax about the hole. The hole is spherical and has no spin, and the other core electrons are frozen, so there are no multiplets, spin–orbit splittings, satellites or widths. The structures were relaxed beforehand in our DFT code's r²SCAN. The runs have the one k-point (¼, ¼, 0), 0.2 eV of Gaussian smearing and no spin. The electron goes to the Fermi level, so the cell stays neutral. The hole's periodic images are removed by this study's own model of a Gaussian charge between grounded plates, with the oxide's calculated optical permittivity. The metal's electrons screen the hole, partly on its own atom, whose gain is counted in the bands within about 1 eV of the Fermi level. Holes are made only in the metal and within about 5.5 Å of it, since in so small a cell a further one and its images can pull the oxide's conduction band down to the Fermi level. The defect has the lowest form that a search found near its site, from starts that were built by rule or proposed by learned potentials. It's named as it was built, and its bonds show what it became. Only a few of the added and near atoms have a hole. Most near ones were picked for a bond to an added atom or for the largest change of their potential in our DFT code, so they aren't typical. The Fermi level sets its charge. Its own images are removed by that model too, with the static permittivity and a charge that is fitted to the far atoms' levels. The PAW files are Hf_sv_GW, N, O and Ta_sv_GW. Where mixing didn't settle, a run went on by direct minimisation, and any error from FEXCP is that first try's.", "known_errors": "Against measurements, this study's HSE06 values (r²SCAN's at metals) were off on average by 0.32 eV (28.4%) in 55 shifts of atoms at interfaces or defects (with the right sign in 50 of the 51 of 0.3 eV or more), 0.33 eV (12.1%) in 16 shifts between layers (with the right sign in 16 of the 16 of 0.3 eV or more) and 0.42 eV (42% of a typical shift of 1 eV) in 38 lines counted from another element's or from a metal's Fermi level. Our marks are 25% with nine right signs in ten for each of the first two groups, and 0.5 eV for the third. By those, the first misses. Without GeO₂'s values, whose miss led us to change Ge's PAW file, the first group was 0.29 eV (26.6%) off, and the first misses. 49 more measured values have no calculated one. A measured peak's assignment to a bonding is itself often inferred, and some were measured on another shell, as Ga's and Ge's 3d. As a test of the frozen core, HSE06's shifts between gas molecules were set against all-electron ΔSCF in PySCF: N 1s was, on average over 5 shifts, 0.07 eV (2%) off; Ta 4f was, in one shift, 0.02 eV (1%) too small; Hf 4f was, on average over 3 shifts, 0.29 eV (21%) too large. The oxide's binding energies include this model's interface dipole, and are probably too high: against 18 measurements, such stacks' barriers for electrons in our DFT code's HSE06 were 0.8 eV off on average (25%) with oxidised interfaces and 1.3 eV (42%) with stoichiometric ones, mostly too low. In r²SCAN, in two stacks on Ru, a 4 × 4 mesh of k-points lowered the metal's line by 0.12 to 0.13 eV, which can be most of a metal atom's shift, and six of the oxide's by up to 0.06 eV (6% of a shift of 1 eV). In four stacks, twice the area moved eight of the oxide's lines by −0.07 to +0.12 eV. It raised most those whose hole draws part of an electron into the oxide, as happens where the barrier is low. ", "notes": ["With the defect, 6 bonds beyond the defect's own atoms have formed or broken, so the changes include a rearrangement of the stack.", "No value is given where the hole and its periodic images pull an empty level of the oxide down to the Fermi level, and so draw electrons from the metal, which sudden photoemission need not do. That is so in r²SCAN, LAK and PBEsol for Hf223 in the clean stack, Hf252 in the clean stack and Hf275 in the clean stack."], "conventions": "A shift is positive where the binding energy is higher, and counts from a layer's mean line in the clean stack: N 1s and Ta 4f from that of the electrode and Hf 4f from that of the amorphous HfO₂. A mean line is that of the layer's regular inner atoms, with their mean initial state and the mean screening of up to three of them. In the oxide they are those 3 to 5.5 Å from the metal, which screens them more than it would a thick film, and so unevenly that this zero is uncertain by a few tenths of an eV. A shift's initial-state part is that of the core's Kohn–Sham level in the ground state, and its final-state part is the rest, which comes from how the hole is screened. Each binding energy is calculated as a difference from the same line in a gas, and put on an absolute scale by the measured N 1s at 405.56 eV in NH₃ (as given in Huang, J. Chem. Theory Comput., 20, 7990, 2024). A shift uses no measured value. Bader charges are our DFT code's, in r²SCAN, without the hole. Atoms keep their numbers in the clean stack. A depth counts from the plane that divides two layers, which an interface's own atoms can lie on either side of. Added atoms follow the last. A change is an atom's binding energy with the defect, less its own in the clean stack. Places in Å count from the defect's centre, with z across the layers.", "mean_lines_of_the_clean_stack": [{"line": "Ta 4f", "layer": "electrode", "inner_atoms": 13, "of_which_a_hole_counts_in_the_mean": 1, "shift_eV": "the zero", "Ta 4f binding energy from the Fermi level, less that of gaseous TaF₅ from the vacuum, eV": {"r²SCAN": -11.86, "LAK": -11.78, "PBEsol": -11.39}, "standard_deviation_of_their_initial_state_shifts_in_PBEsol_eV": 0.17}, {"line": "N 1s", "layer": "electrode", "inner_atoms": 13, "of_which_a_hole_counts_in_the_mean": 1, "shift_eV": "the zero", "N 1s binding energy from the Fermi level, eV": {"r²SCAN": 398.02, "LAK": 397.97, "PBEsol": 398.3}, "standard_deviation_of_their_initial_state_shifts_in_PBEsol_eV": 0.13}, {"line": "Hf 4f", "layer": "amorphous HfO₂", "inner_atoms": 18, "of_which_a_hole_counts_in_the_mean": 0, "shift_eV": "the zero", "standard_deviation_of_their_initial_state_shifts_in_PBEsol_eV": 0.24}], "the_same_atoms_in_the_clean_stack": [{"atom": "Ta116", "place": "0.4 Å outside the electrode's outer plane at interface 1", "bonds_angstrom": {"O243": 1.974, "O302": 2.091, "N122": 2.129, "N111": 2.234, "N82": 2.305, "N112": 2.364, "N106": 2.438}, "bader_charge": 2.48, "Ta 4f shift, eV": {"r²SCAN": 1.15, "LAK": 1.18, "PBEsol": 1.02}, "parts_of_PBEsol's_shift_eV": {"initial_state": 0.99, "final_state": 0.03}, "Ta 4f binding energy from the Fermi level, less that of gaseous TaF₅ from the vacuum, eV": {"r²SCAN": -10.71, "LAK": -10.6, "PBEsol": -10.37}}, {"atom": "Hf223", "place": "3.6 Å into the amorphous HfO₂ from the electrode's outer plane at interface 1", "bonds_angstrom": {"O170": 2.006, "O198": 2.01, "O145": 2.022, "O254": 2.038, "O265": 2.15}, "bader_charge": 2.68}, {"atom": "N112", "place": "in the electrode's outer plane at interface 1", "bonds_angstrom": {"Ta123": 2.044, "Ta117": 2.104, "Ta94": 2.203, "Ta116": 2.364, "Ta124": 2.417}, "bader_charge": -1.72, "N 1s shift, eV": {"r²SCAN": -0.53, "LAK": -0.53, "PBEsol": -0.55}, "parts_of_PBEsol's_shift_eV": {"initial_state": -0.55, "final_state": 0.0}, "N 1s binding energy from the Fermi level, eV": {"r²SCAN": 397.49, "LAK": 397.44, "PBEsol": 397.75}}], "with_the_defect": [{"place": "1.6 Å into the amorphous HfO₂ from the electrode's outer plane at interface 1", "new_bonds_angstrom": {"N82–Ta123": 2.76, "Ta116–N314": 2.0, "Ta123–N314": 1.87, "Hf223–N314": 2.13, "Hf292–O307": 2.5}, "broken_bonds_angstrom": {"Ta64–N82": 2.99, "N105–Ta123": 3.06, "N111–Ta116": 3.05, "N112–Ta116": 3.18}, "atoms_with_a_hole": [{"atom": "N314", "which": "added", "place": "1.6 Å into the amorphous HfO₂ from the electrode's outer plane at interface 1", "bonds_angstrom": {"Ta123": 1.869, "Ta116": 2.005, "Hf223": 2.125}, "bond_angles_degrees": [103, 108, 146], "bader_charge": -1.47, "N 1s shift, eV": {"r²SCAN": -2.03, "LAK": -2.0, "PBEsol": -2.06}, "parts_of_PBEsol's_shift_eV": {"initial_state": -2.3, "final_state": 0.24}, "N 1s binding energy from the Fermi level, eV": {"r²SCAN": 396.0, "LAK": 395.97, "PBEsol": 396.24}, "its_gain_of_electrons_with_the_hole_in_r²SCAN": 0.0}, {"atom": "Ta116", "which": "bonded to the added N", "place": "0.6 Å outside the electrode's outer plane at interface 1", "bonds_angstrom": {"O243": 1.973, "N314": 2.005, "N122": 2.045, "N82": 2.075, "O302": 2.098, "N106": 2.159}, "bader_charge": 2.61, "Ta 4f shift, eV": {"r²SCAN": 0.67, "LAK": 0.77, "PBEsol": 0.41}, "parts_of_PBEsol's_shift_eV": {"initial_state": 0.11, "final_state": 0.3}, "Ta 4f binding energy from the Fermi level, less that of gaseous TaF₅ from the vacuum, eV": {"r²SCAN": -11.19, "LAK": -11.01, "PBEsol": -10.98}, "change_eV": {"r²SCAN": -0.49, "LAK": -0.42, "PBEsol": -0.61}, "parts_of_PBEsol's_change_eV": {"initial_state": -0.89, "final_state": 0.28}}, {"atom": "Hf223", "which": "bonded to the added N", "place": "3.5 Å into the amorphous HfO₂ from the electrode's outer plane at interface 1", "bonds_angstrom": {"O170": 2.003, "O198": 2.044, "O145": 2.048, "N314": 2.125, "O254": 2.218, "O265": 2.289}, "bader_charge": 2.65, "Hf 4f binding energy from the Fermi level, less that of gaseous HfF₄ from the vacuum, eV": {"r²SCAN": -8.39, "LAK": -8.2, "PBEsol": -8.38}, "its_gain_of_electrons_with_the_hole_in_r²SCAN": 0.28}, {"atom": "N112", "which": "2.7 Å from the defect's centre", "place": "0.4 Å into the electrode from the electrode's outer plane at interface 1", "bonds_angstrom": {"Ta123": 2.015, "Ta94": 2.096, "Ta124": 2.097, "Ta117": 2.153}, "bader_charge": -1.65, "N 1s shift, eV": {"r²SCAN": -1.59, "LAK": -1.59, "PBEsol": -1.57}, "parts_of_PBEsol's_shift_eV": {"initial_state": -1.79, "final_state": 0.22}, "N 1s binding energy from the Fermi level, eV": {"r²SCAN": 396.44, "LAK": 396.38, "PBEsol": 396.73}, "change_eV": {"r²SCAN": -1.05, "LAK": -1.07, "PBEsol": -1.03}, "parts_of_PBEsol's_change_eV": {"initial_state": -1.24, "final_state": 0.21}}], "near_atoms_angstrom": {"N314": [0.0, 0.0, 0.0], "Ta123": [-0.7, -1.11, -1.33], "Ta116": [1.11, 1.32, -1.03], "Hf223": [-0.31, -0.94, 1.88], "O254": [-1.11, -2.14, 0.2], "O302": [2.46, 0.24, 0.16], "O243": [0.94, 2.25, 0.7], "N112": [-1.82, 0.46, -1.94], "N111": [1.23, -1.62, -1.85], "O198": [-1.22, 0.81, 2.43], "O217": [-1.89, 2.29, 0.29], "N82": [0.57, 0.74, -2.95], "O276": [2.08, -2.66, 0.23], "Hf173": [-0.48, 2.74, 2.0], "O145": [1.44, -1.59, 2.73], "Ta129": [3.22, -1.28, -0.98], "N106": [0.28, 3.2, -1.68]}, "PBEsol's initial-state changes of the near atoms' lines, with no hole, eV": {"Ta123 4f": -0.08, "Ta116 4f": -0.89, "Hf223 4f": -0.43, "O254 1s": -0.12, "O302 1s": -0.33, "O243 1s": -0.36, "N112 1s": -1.24, "N111 1s": -0.7, "O198 1s": -0.23, "O217 1s": 0.05, "N82 1s": -0.43, "O276 1s": -0.08, "Hf173 4f": -0.06, "O145 1s": -0.12, "Ta129 4f": -0.07, "N106 1s": 0.0}}], "agreement_of_the_functionals_on_the_changes": {"margin": 0.1, "all methods": {"on_each_atom's_sign": {"agree": 2, "disagree": 0}, "on_each_pair's_order": {"agree": 1, "disagree": 0}}, "LAK against r²SCAN": {"on_each_atom's_sign": {"agree": 2, "disagree": 0}, "on_each_pair's_order": {"agree": 1, "disagree": 0}, "mean_difference": 0.025, "mean_absolute_difference_as_percent_of_the_mean_size": 5.8, "mean_absolute_difference_in_changes_between_atoms_as_percent_of_their_mean_size": 16.1}, "PBEsol against r²SCAN": {"on_each_atom's_sign": {"agree": 2, "disagree": 0}, "on_each_pair's_order": {"agree": 1, "disagree": 0}, "mean_difference": -0.05, "mean_absolute_difference_as_percent_of_the_mean_size": 9.1, "mean_absolute_difference_in_changes_between_atoms_as_percent_of_their_mean_size": 25.0}}, "median minutes for one hole on 32 CPUs, with each functional starting from the last one's orbitals": {"PBEsol": 12.1, "r²SCAN": 14.1, "LAK": 14.0}, "run_times": ["single points of the ground state in VASP, in PBEsol, then r²SCAN, then LAK, 2 runs (313 to 314 atoms): 1,915 to 2,441 s each on 32 vCPUs (AMD EPYC).", "single points with a core hole in VASP, in PBEsol, then r²SCAN, then LAK, 11 runs (313 to 314 atoms): 1,388 to 5,182 s each on 32 vCPUs (AMD EPYC, Intel Xeon)."]}